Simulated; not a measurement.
{"formula": "Cu2InAlTe4", "space_group": "I-42m", "property": "point defect", "of": {"defect": "N on Te's site"}, "method": {"name": "r²SCAN+rVV10 supercell at one k-point, searched from several starting structures in PBEsol, corrected for its size, and set against HSE06's band edges", "program": "VASP 6.6.1, with our DFT code for the band edges and the permittivity, and pydefect 0.10.1 for the correction", "known_error": "Twenty-four acceptors' levels were 0.26 eV from measured ones on average, and mostly too deep; formation energies were 0.5 eV off for Schottky and Frenkel pairs, nearly all in halides, and a like calculation of neutral oxygen vacancies was 0.8 eV off."}, "notes": ["Charges from +1 to −1 were calculated, in a supercell of 48 atoms whose images lie 11.4 Å apart. There, at one mean-value k-point, away from Γ, VASP relaxed eight defect structures with PBEsol, and then, with r²SCAN+rVV10, the best at each charge that the defect held. A relaxation stops, often at its first step in the second functional, once it is predicted to gain under 4 meV more in the first or 8 meV in the second, and that gain is counted. One that runs out of steps may have up to 50 meV left. The size correction (after Kumagai and Oba) uses a static permittivity of 11.5 to 12.0 by axis.", "N₂ is taken as no richer than at 1000 K and 1 bar, and all else is at 0 K.", "Only the nearest neighbours are listed, so longer bonds may be left out.", "The remaining notes are on the crystal's structure and ground state.", "r²SCAN+rVV10 puts Cu's and Ag's filled d levels too high, so such a compound's gap is typically 0.6 to 1.1 eV too narrow, and can close.", "With spin–orbit coupling a gap in r²SCAN+rVV10 is usually too narrow, so it needn't be nearer the real one than the gap without."], "values": {"host_band_gap_eV": 1.19, "stable_charges": [0, -1], "transition_levels": [{"charges": "0/-1", "above_valence_band_eV": 0.05, "below_conduction_band_eV": 1.15, "kind": "shallow acceptor"}], "formation_energy_with_fermi_level_at_valence_band_top_eV": {"0": 3.87, "-1": 3.92}, "formation_energy_with_fermi_level_in_mid_gap_eV": 3.32, "growth_for_these_energies": {"favours_the_defect": "most", "chemical_potentials_from_elements_at_0_K_eV": {"N": -1.9, "Te": 0.0}, "in_equilibrium_with": ["solid CuAlTe₂ from the Materials Project", "solid AlN from the Materials Project", "solid CuTe from the Materials Project"]}}, "structure": {"cell": {"a": 6.1, "c": 12.197}, "sites": [["Cu", "4d", 0, 0.5, 0.25], ["In", "2a", 0, 0, 0], ["Al", "2b", 0, 0, 0.5], ["Te", "8i", 0.2372, 0.2372, 0.3638]], "relaxed_in": "r²SCAN+rVV10", "starting_structure": "a calculated one from the Alexandria database"}, "ground_state": {"method": "r²SCAN+rVV10", "program": "our DFT code", "energy_above_hull_meV_per_atom": 3, "magnetic_order": "none"}, "notes_on_the_results": {"notes": ["Aligned by the mean electrostatic potential, HSE06's valence-band top lies 0.45 eV below r²SCAN+rVV10's, and its conduction-band bottom 0.09 eV above r²SCAN+rVV10's, whose gap is 0.65 eV with the supercell's settings. These values leave out spin–orbit coupling, which narrows the ground state's gap by 0.16 eV. Unless it is said below, a deep level stays put while those edges move, so its depth changes by that edge's shift.", "The level (0/−1) is shallow: no deeper state of its hole was found by a search that began in PBEsol, and a hydrogen-like model with a calculated band mass of 0.48 free-electron masses binds it by roughly 0.046 eV.", "At a charge of −1, it has 1 Al at 1.84 Å, 2 Cu at 1.96 Å and 1 In at 2.18 Å, where Te had 2 Cu at 2.57 Å, 1 Al at 2.64 Å and 1 In at 2.81 Å, and lies 0.3 Å off the site, and 2 Cu atoms have moved 0.8 Å towards the defect's site.", "These energies put the crystal 3 meV per atom above its competing phases of other formulas, which is within the functional's error, so it is taken as level with them, which narrows the chemical potentials' range or fixes them."]}, "run_times": {"this_property": ["Our DFT code, r²SCAN single point, 2 runs (8 atoms): 9 s (75 k-points) and 13 s (200 k-points) on 4 vCPUs (AMD EPYC).", "Our DFT code, r²SCAN single point with band energies, 3 runs (8 atoms): from 9 s (5×5×5 k-mesh, bands at 7 k-points) to 28 s (5×5×5 k-mesh, bands at 70 k-points) on 4 vCPUs, summing to 46 s.", "Our DFT code, HSE06 single point with band energies (8 atoms, 75 k-points, bands at 2 k-points): 67 s on 16 vCPUs (AMD EPYC).", "Our DFT code, r²SCAN DFPT Γ-point phonons, permittivity and Born charges with their ground state (8 atoms, 200 k-points, further k-points of its own for the field's response): 75 s on 16 vCPUs (AMD EPYC).", "pydefect, finite-size charge corrections, 7 runs: 2 to 3 s each on 4 vCPUs (AMD EPYC), summing to 16 s.", "Its runs, timed or not, include those on the perfect crystal, and any on an element, but not those behind its hull of competing phases."]}}